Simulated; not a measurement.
{"formula": "Ba4Ru3O10", "space_group": "Cmce", "property": "Bader charges", "method": {"name": "r²SCAN, with Bader's analysis of the density", "program": "our DFT code", "known_error": "In our tests on over 100 crystals, our DFT code's and VASP's mean charges of an element differed by 0.01 e in the median, and by about 0.3 e at most, in perchlorates, where our DFT code's match a calculation with all the electrons."}, "notes": ["Sites are numbered by element in the order of the structure's list, and are given only where an element's atoms differ by 0.05 e or more.", "A Bader charge is not an oxidation state: in a salt it's usually smaller, and in an alloy it also counts how the atoms share the space.", "Our own script averages the atoms' charges, and gives any maximum of the density on a bond between two like atoms of a non-metal or metalloid to those atoms.", "The remaining notes are on the crystal's structure and ground state.", "r²SCAN can choose the wrong magnetic order, or give one to a crystal that really has none."], "caution": "The crystal's structure or ground state is in some doubt; see the notes after the results.", "structure": {"cell": {"a": 5.779, "b": 13.271, "c": 13.104}, "sites": [["Ba", "8f", 0, 0.0352, 0.3619], ["Ba", "8f", 0, 0.2385, 0.111], ["Ru", "4a", 0, 0, 0], ["Ru", "8f", 0, 0.1241, 0.8509], ["O", "8e", 0.25, 0.3776, 0.25], ["O", "8f", 0, 0.0338, 0.1533], ["O", "8f", 0, 0.2319, 0.3537], ["O", "16g", 0.2295, 0.1114, 0.9638]], "relaxed_in": "r²SCAN", "starting_structure": "a calculated one from the Materials Project"}, "values": {"mean_charges_e": {"Ba": 1.6, "Ru": 1.72, "O": -1.16}, "charges_of_unlike_sites_e": {"Ru1": 1.42, "Ru2": 1.87, "O1": -1.13, "O2": -1.21, "O3": -1.17, "O4": -1.14}, "mean_basin_volumes_Å3": {"Ba": 22.8, "Ru": 10.4, "O": 12.9}}, "ground_state": {"method": "r²SCAN", "program": "our DFT code", "energy_above_hull_meV_per_atom": 0, "magnetic_order": "antiferromagnetic"}, "notes_on_the_results": {"notes": ["The remaining notes are on the crystal's structure and ground state.", "Without a U, the gap in r²SCAN of a compound with moments on an open d shell can be several times too narrow.", "The ground state leaves out spin–orbit coupling, which is strong on Ru, and can change or remove the moments, and with them the order and any gap."]}, "run_times": {"this_property": ["Our DFT code, r²SCAN single point with Bader charges (34 atoms, 80 k-points, spin-polarised): 69 s on 16 vCPUs (AMD EPYC)."]}}